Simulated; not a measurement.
{"formula": "MgHg2Cd2Te5", "space_group": "I-4m2", "property": "Seebeck coefficient against doping and temperature", "of": {"carriers": "electrons"}, "method": {"name": "Boltzmann equation at a constant relaxation time, on r²SCAN's bands with spin–orbit coupling and without rVV10", "program": "The DFT code and BoltzTraP2 26.3.1", "known_error": "In our tests on 18 doped crystals with gaps under 1 eV in r²SCAN, it missed 76 measured coefficients by 24 μV/K in the median, and nine in ten by under 100. Our checks add no k-points between the lines that a note describes, so a value can occasionally be off by several times what they show, above all where many bands cross near an edge, as in a supercell."}, "notes": ["The undoped values hang on the gap, and the coefficient above all on the assumption that electrons and holes have the same relaxation time. At 300 K they hold only for a perfect crystal, since a real one's defects can outnumber so few carriers.", "Each mass is that of one parabolic band with as many electrons and the same conductivity or Seebeck coefficient. Those are of the electrons alone, and count the undoped crystal's own among them.", "The values without an axis are for grains of all orientations side by side.", "While one sign of carrier conducts, the coefficient depends on how the relaxation time changes with energy, and not on its length. The second set of values has scattering in proportion to the density of states, which in doped crystals missed measurements by more, nearly always falling short, and sometimes had the wrong sign.", "The highest power factor is sought among the dopings of 10¹⁷ to 10²¹ per cm³ that give the coefficient the carriers' own sign, and leave the Fermi level within 0.5 eV of the gap.", "Doping only moves the Fermi level in the static crystal's bands, which is crude at 10²¹ per cm³. Phonon drag and polarons are left out, and whether the crystal can be so doped or so heated isn't calculated.", "The remaining notes are on the crystal's structure and ground state.", "The ground state's two gaps alone don't show whether spin–orbit coupling has inverted the bands.", "Without spin–orbit coupling, a narrow gap in r²SCAN+rVV10 of a compound of Sb, Te, Hg or Tl can be too wide as well as too narrow.", "With spin–orbit coupling a gap in r²SCAN+rVV10 is usually too narrow, unless the bands are inverted, so it needn't be nearer the real one than the gap without."], "caution": "Some of these results are doubtful; see the notes after them.", "values": {"net_doping_per_cm3": [1e+18, 1e+19, 1e+20, 1e+21], "seebeck_coefficient_microvolt_per_K": {"300 K": [-165, -55, null, null], "600 K": [-255, -107, null, null], "900 K": [-241, -152, -57, null]}, "seebeck_coefficient_with_scattering_by_density_of_states_microvolt_per_K": {"300 K": [-110, -14, null, null], "600 K": [-186, -40, null, null], "900 K": [-205, -72, 29, null]}, "seebeck_coefficient_by_axis_microvolt_per_K": {"a": {"300 K": [-165, -55, null, null], "600 K": [-256, -108, null, null], "900 K": [-232, -155, -71, null]}, "c": {"300 K": [-164, -54, null, null], "600 K": [-254, -103, null, null], "900 K": [-261, -142, -3, null]}}, "conductivity_over_relaxation_time_1e18_per_ohm_m_s": {"300 K": [0.34, 2.4, null, null], "600 K": [0.29, 2.2, null, null], "900 K": [0.38, 2.0, 9.3, null]}, "conductivity_over_relaxation_time_by_axis_1e18_per_ohm_m_s": {"a": {"300 K": [0.36, 2.5, null, null], "600 K": [0.3, 2.4, null, null], "900 K": [0.4, 2.1, 11, null]}, "c": {"300 K": [0.31, 2.2, null, null], "600 K": [0.26, 2.0, null, null], "900 K": [0.32, 1.7, 5.9, null]}}, "undoped_seebeck_coefficient_microvolt_per_K": {"300 K": -620, "600 K": -313, "900 K": -209}, "undoped_seebeck_coefficient_with_scattering_by_density_of_states_microvolt_per_K": {"300 K": -769, "600 K": -373, "900 K": -244}, "undoped_seebeck_coefficient_by_axis_microvolt_per_K": {"a": {"300 K": -593, "600 K": -289, "900 K": -186}, "c": {"300 K": -683, "600 K": -375, "900 K": -270}}, "undoped_conductivity_over_relaxation_time_1e18_per_ohm_m_s": {"300 K": 0.00013, "600 K": 0.033, "900 K": 0.25}, "undoped_conductivity_over_relaxation_time_by_axis_1e18_per_ohm_m_s": {"a": {"300 K": 0.00014, "600 K": 0.036, "900 K": 0.27}, "c": {"300 K": 0.00012, "600 K": 0.028, "900 K": 0.21}}, "undoped_carriers_of_each_sign_per_cm3": {"300 K": 320000000000000.0, "600 K": 1e+17, "900 K": 9.3e+17}, "fermi_level_above_the_conduction_band_bottom_eV": {"300 K": [0.04, 0.19, null, null], "600 K": [-0.01, 0.17, null, null], "900 K": [-0.05, 0.13, 0.49, null]}, "conductivity_mass_in_electron_masses": {"300 K": [0.083, 0.12, null, null], "600 K": [0.099, 0.13, null, null], "900 K": [0.12, 0.14, 0.3, null]}, "seebeck_mass_in_electron_masses": {"300 K": [0.07, 0.086, null, null], "600 K": [0.078, 0.09, null, null], "900 K": [0.088, 0.097, 0.14, null]}, "highest_power_factor_over_relaxation_time_1e10_W_per_m_K2_s": {"300 K": 0.95, "600 K": 2.6, "900 K": 4.6}, "doping_at_that_power_factor_per_cm3": {"300 K": 2e+18, "600 K": 6e+18, "900 K": 1e+19}, "seebeck_coefficient_at_that_power_factor_microvolt_per_K": {"300 K": -135, "600 K": -135, "900 K": -136}, "gap_of_these_bands_eV": 0.46}, "structure": {"cell": {"a": 4.606, "c": 32.434}, "sites": [["Mg", "2a", 0, 0, 0], ["Hg", "4e", 0, 0, 0.1997], ["Cd", "4e", 0, 0, 0.401], ["Te", "2c", 0, 0.5, 0.25], ["Te", "4f", 0, 0.5, 0.0484], ["Te", "4f", 0, 0.5, 0.6491]], "relaxed_in": "r²SCAN+rVV10", "starting_structure": "a calculated one, made by putting other elements into a structure from the Materials Project or the Crystallography Open Database and relaxing it with the learned potential PET-OMat"}, "ground_state": {"method": "r²SCAN+rVV10", "program": "dft", "energy_above_hull_meV_per_atom": 4, "magnetic_order": "none"}, "notes_on_the_results": {"notes": ["The undoped crystal's own electrons and holes change the coefficient by 10 μV/K or more up to 10¹⁸ per cm³ at 900 K, and the second set's often at heavier doping and lower temperature too. Those values hang on the gap, and on giving electrons and holes the same relaxation time. r²SCAN usually makes a gap too narrow. HSE06 gives these bands a gap of 0.77 eV.", "The bands have a gap of 0.46 eV, against a gap of 0.69 eV without spin–orbit coupling.", "The sums count the calculated bands' states within 1.2 eV of the band edges, with BoltzTraP2's limit on the Fermi function's argument (fd._FD_XMAX) set to 60. For the second set, our script finds the mean squared velocity at each energy in bins of 0.005 meV, on up to eight randomly shifted k-meshes.", "BoltzTraP2 interpolated the bands from 316 k-points that symmetry leaves distinct, and misses further points near the edges by about 1 meV. The crystal's lattice planes lie up to 16.2 Å apart, so each k-point near a band edge was put on a line of 16 across the zone, at right angles to those planes. As a check, the sums were repeated with lines of half as many, and with a Fourier series that is smoother from one line to the next, each time with other random shifts. That changes the given tables of Seebeck coefficients and conductivities by 1% or less, with a coefficient's size taken as at least 86 μV/K and at most 500.", "A null Seebeck coefficient at one doping is where the Fermi level would lie over 0.5 eV beyond the gap, which wasn't calculated."]}, "run_times": {"this_property": ["r²SCAN single point, 2 runs (10 atoms): 11 s (25 k-points) and 16 s (128 k-points) on 4 vCPUs (Intel Xeon 6975P-C).", "r²SCAN single point with band energies (10 atoms, 81 k-points, bands at 53 k-points): 14 s on 16 vCPUs (Intel Xeon).", "r²SCAN single point with band energies (10 atoms, 81 k-points, bands at 3 k-points): 18 s on 4 vCPUs (Intel Xeon 6975P-C).", "r²SCAN+SOC single point with band energies, 2 runs (10 atoms, 81 k-points): 52 s (bands at 15 k-points) and 3.1 min (bands at 21 k-points) on 4 vCPUs.", "r²SCAN+SOC single point with band energies, 3 runs (10 atoms, 81 k-points): from 43 s (bands at 57 k-points) to 5.0 min (bands at 209 k-points) on 16 vCPUs, summing to 6.5 min.", "BoltzTraP2, band interpolation and Boltzmann transport, 3 runs (10 atoms, 14 bands): from 12 s (316 irreducible k-points) to 18 s (197 irreducible k-points) on 4 vCPUs (AMD EPYC), summing to 47 s.", "Together these used 2.2 vCPU-hours."]}}